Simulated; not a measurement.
{"formula": "Tl2CoF4", "space_group": "C2/m", "property": "Bader charges", "method": {"name": "r²SCAN+U (U = 2.3 eV on Co), with Bader's analysis of the density", "program": "our DFT code", "known_error": "In our tests on over 100 crystals, our DFT code's and VASP's mean charges of an element differed by 0.01 e in the median, and by about 0.3 e at most, in perchlorates, where our DFT code's match a calculation with all the electrons."}, "notes": ["A Bader charge is not an oxidation state: in a salt it's usually smaller, and in an alloy it also counts how the atoms share the space.", "Our own script averages the atoms' charges, and gives any maximum of the density on a bond between two like atoms of a non-metal or metalloid to those atoms.", "The values leave out spin–orbit coupling.", "The remaining notes are on the crystal's structure and ground state.", "In our tests on five chlorides and bromides, the gap in r²SCAN with a U was up to 1.5 eV too narrow. We have tested no fluoride, whose gap may be several eV too narrow.", "With spin–orbit coupling a gap in r²SCAN+U is usually too narrow, so it needn't be nearer the real one than the gap without.", "r²SCAN+U can choose the wrong magnetic order, or give one to a crystal that really has none.", "With a U, an order of the d orbitals can distort a crystal far more than it really does."], "values": {"mean_charges_e": {"Tl": 0.86, "Co": 1.53, "F": -0.81}, "mean_basin_volumes_Å3": {"Tl": 27.5, "Co": 8.8, "F": 13.4}}, "structure": {"cell": {"a": 5.831, "b": 5.805, "c": 7.331, "beta": 108.98}, "sites": [["Tl", "4i", 0.3555, 0, 0.7005], ["Co", "2a", 0, 0, 0], ["F", "4e", 0.25, 0.25, 0], ["F", "4i", 0.1051, 0, 0.2907]], "relaxed_in": "r²SCAN+U (U = 2.3 eV on Co)", "starting_structure": "a calculated one from the Materials Project"}, "ground_state": {"method": "r²SCAN+U", "program": "our DFT code", "energy_above_hull_meV_per_atom": 0, "magnetic_order": "antiferromagnetic"}, "notes_on_the_results": {"notes": ["The remaining notes are on the crystal's structure and ground state.", "The crystal's relaxation began in space group I4/mmm with 7 atoms in the primitive cell, and didn't keep that symmetry."]}, "run_times": {"this_property": ["Our DFT code, r²SCAN+U single point with Bader charges (14 atoms, 160 k-points, spin-polarised): 52 s on 16 vCPUs (Intel Xeon)."]}}